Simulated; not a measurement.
{"formula": "Cu3Pd4O12", "space_group": "Im-3", "property": "plasma frequency and Fermi velocity", "method": {"name": "r²SCAN", "program": "The DFT code and BoltzTraP2 26.3.1", "known_error": "In our tests on 28 metals, its plasma frequencies missed the measured ones by 13% in the median and were mostly too high, most of all in the magnets Fe and FeSn, at 1.7 and 2.6 times the measured."}, "notes": ["BoltzTraP2 interpolated the bands from 76 irreducible k-points. The sums over the Fermi surface are at 300 K, without spin–orbit coupling. The plasma frequency is Drude's, unscreened. All electrons are taken to have one mean free path λ, which isn't calculated. Correlations that make electrons heavier are left out.", "The remaining notes are on the crystal's structure and ground state.", "r²SCAN binds monovalent Cu in oxides too weakly against divalent Cu and the metal, by about 0.1 eV for each Cu atom in our test against measurement. So it makes Cu₂O unstable against CuO and Cu, though the real one is stable."], "caution": "The crystal's structure or ground state is in some doubt; see the notes after the results.", "values": {"plasma_frequency_eV": 2.2, "rms_fermi_velocity_1e5_m_per_s": 2.17, "resistivity_times_mean_free_path_1e-16_ohm_m2": 25.6}, "structure": {"cell": {"a": 7.381}, "sites": [["Cu", "6b", 0, 0.5, 0.5], ["Pd", "8c", 0.25, 0.25, 0.25], ["O", "24g", 0, 0.1784, 0.3266]], "relaxed_in": "r²SCAN", "starting_structure": "a calculated one from the Alexandria database"}, "ground_state": {"method": "r²SCAN", "program": "dft", "energy_above_hull_meV_per_atom": 69, "magnetic_order": "none"}, "notes_on_the_results": {"notes": ["On their own k-mesh, these sums have 0.42 states per eV and atom at the Fermi level.", "The remaining notes are on the crystal's structure and ground state.", "By the formula's charges, there are holes on its Cu or its anions, which r²SCAN may spread too far. So the real crystal may have moments or a gap, as most other salts with such holes do in our calculations."]}, "run_times": {"this_property": ["r²SCAN single point with band energies (19 atoms, 6×6×6 k-mesh, bands at 35 k-points): 25 s on 4 vCPUs (Intel Xeon).", "r²SCAN single point with band energies, 2 runs (19 atoms, 6×6×6 k-mesh): 10 s (bands at 76 k-points) and 24 s (bands at 320 k-points) on 16 vCPUs (Intel Xeon).", "BoltzTraP2, band interpolation and Boltzmann transport, 2 runs (19 atoms, 9 bands): 3 s (35 irreducible k-points) and 5 s (76 irreducible k-points) on 4 vCPUs (AMD EPYC).", "Together these used 11 vCPU-minutes."]}}